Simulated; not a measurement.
{"formula": "Y2IrCu2", "space_group": "C2/c", "property": "orbital make-up of the electronic states", "method": {"name": "r²SCAN, with Löwdin's projections of the states", "program": "our DFT code", "known_error": "In our tests on 61 crystals, our DFT code and VASP agreed within 0.05 eV on a centre and 1 point on a share nine times in ten, but another choice of orbitals often changes a share by 10 to 60% of itself, and typically moves a centre by 0.1 eV, or by 0.3 for an early metal's d and 0.7 for a metal's p."}, "notes": ["Our DFT code projects the states on free atoms' orbitals, made orthogonal by Löwdin's method, and our own script averages over energy, so counts and shares are approximate.", "A shell's centre is the mean energy of the middle 80% of its filled states, over all its element's atoms, and its marks are the means around their 10% and 90% points. Its count includes its share of the bonds, so a formally empty shell has one too.", "Energies are from the Fermi level, and states are counted down to −12 eV, or −17 for Y 4d. A shell may have gaps between its marks, so its centre is a mean and needn't be a level. Weight in a distant band can pull a mark far out, and the centre too.", "Densities of states are of both spins, and are converged to about 5%, except beside narrow peaks and in dips. Those at the Fermi level are averaged over about 0.1 eV, so beside a steep edge they take in its tail.", "The rest of the states lies in shells that aren't named, such as most elements' outer s, or in no orbital, as between the atoms. Most metals' empty p shells aren't projected on, so their neighbours' counts and shares take in part of that weight.", "The d shell of Y is wide enough to take in part of the neighbours' states, so its weight in the filled states and at the Fermi level can be too high.", "These states are calculated without spin–orbit coupling, which would split Ir 5d."], "structure": {"cell": {"a": 9.24, "b": 6.323, "c": 7.051, "beta": 111.5}, "sites": [["Y", "8f", 0.1739, 0.0812, 0.1591], ["Ir", "4e", 0, 0.7356, 0.25], ["Cu", "8f", 0.0781, 0.3744, 0.4421]], "relaxed_in": "r²SCAN", "starting_structure": "a calculated one from the Alexandria database"}, "values": {"filled_shells": {"Y 4d": {"electrons_per_atom": 2.1, "centre_eV": -2.38, "lower_mark_eV": -4.6, "upper_mark_eV": -0.4}, "Ir 5d": {"electrons_per_atom": 8.2, "centre_eV": -2.66, "lower_mark_eV": -4.3, "upper_mark_eV": -1.4}, "Cu 3d": {"electrons_per_atom": 9.7, "centre_eV": -3.22, "lower_mark_eV": -4.2, "upper_mark_eV": -2.1}}, "states_at_the_fermi_level_per_eV_per_atom": 0.48, "mean_states_per_eV_per_atom_in_ranges_from_the_fermi_level": {"−1.5 to 0 eV": 0.48, "−0.3 to 0 eV": 0.43, "0 to 0.3 eV": 0.62, "0 to 1.5 eV": 0.67}, "shares_at_the_fermi_level_percent": {"Y 4d": 53, "Ir 5d": 11, "Cu 3d": 5, "the rest": 31}, "states_at_the_fermi_level_per_eV_per_atom_of_its_element": {"Y 4d": 0.64, "Ir 5d": 0.26, "Cu 3d": 0.063}}, "ground_state": {"method": "r²SCAN", "program": "our DFT code", "energy_above_hull_meV_per_atom": 66, "magnetic_order": "none"}, "notes_on_the_results": {"notes": ["Within 1.5 eV of the Fermi level the density of states, per eV and atom and averaged over about 0.1 eV, is highest (0.91) at the lower end of that range. Within 1.5 eV of the Fermi level it is lowest (0.39) at −1.25 eV."]}, "run_times": {"this_property": ["Our DFT code, r²SCAN single point with density of states (10 atoms, 294 k-points, 1,690-point k-mesh for the density of states): 40 s on 16 vCPUs (AMD EPYC)."]}}